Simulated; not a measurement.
{"formula": "C12H18Co3N4O18", "space_group": "P-1", "property": "electric field gradients and quadrupole couplings", "method": {"name": "r²SCAN+U+rVV10 (U = 2.3 eV on Co)", "program": "dft", "known_error": "In our tests on 74 crystals, none a known magnet or with a U, 83 quadrupole couplings lay typically 10% from the measured ones, but small ones can be far off, and in four salts with nearly degenerate d orbitals Fe's Mössbauer splittings were mostly 1.6 to 3 times too large."}, "notes": ["The gradients are for atoms at rest. Vzz is the tensor's principal value of largest size. A coupling is the size of eQVzz/h, for the isotope's tabulated quadrupole moment Q (Stone, IAEA, INDC(NDS)-0833, 2021). A site's number counts its element's sites in the structure's order.", "The gradients are those of the magnetic state, whose order, uneven filling of the orbitals or slight distortion can give a site a gradient or an asymmetry that the structure's symmetry forbids. Where it makes a site's atoms differ, the largest is given. An NQR line leaves out the hyperfine field of that order, which would split it.", "Our tests had no ²H, and no ¹⁴N in a molecule. Where water or a CH₃, NH₃ or NH₄ group turns, a measured coupling is an average, and can be far smaller.", "The remaining notes are on the crystal's structure and ground state.", "In our tests on oxides, the gap in r²SCAN with a U missed measured ones by 0.5 eV on average, and was about as often too wide as too narrow.", "r²SCAN+U+rVV10 can choose the wrong magnetic order, or give one to a crystal that really has none."], "caution": "Some of these results are doubtful; see the notes after them.", "structure": {"cell": {"a": 7.289, "b": 8.883, "c": 9.07, "alpha": 113.23, "beta": 109.11, "gamma": 96.97}, "sites": [["N", "2i", 0.0858, 0.1799, 0.2623], ["N", "2i", 0.097, 0.2762, 0.5493], ["H", "2i", 0.2212, 0.6621, 0.2254], ["H", "2i", 0.2127, 0.8136, 0.176], ["H", "2i", 0.3071, 0.8618, 0.9888], ["H", "2i", 0.326, 0.6027, 0.5109], ["H", "2i", 0.3898, 1.0126, 0.1915], ["H", "2i", 0.3067, 0.9446, 0.6341], ["H", "2i", 0.3868, 0.8767, 0.4916], ["H", "2i", 0.486, 0.2739, 0.9601], ["H", "2i", 0.5187, 0.3775, 0.8609], ["Co", "1a", 0, 0, 0], ["Co", "2i", 0.1135, 0.2511, 0.7758], ["C", "2i", 0.0323, 0.15, 0.381], ["C", "2i", 0.1903, 0.3374, 0.3088], ["C", "2i", 0.1955, 0.4336, 0.591], ["C", "2i", 0.2333, 0.3608, 0.1663], ["C", "2i", 0.2404, 0.5669, 0.7752], ["C", "2i", 0.2477, 0.4734, 0.4741], ["O", "2i", 0.0842, 0.9926, 0.6655], ["O", "2i", 0.1554, 0.2305, 0.015], ["O", "2i", 0.1822, 0.7687, 0.2516], ["O", "2i", 0.1696, 0.517, 0.8633], ["O", "2i", 0.2679, 0.9374, 0.081], ["O", "2i", 0.344, 0.7162, 0.8283], ["O", "2i", 0.3373, 0.5032, 0.2043], ["O", "2i", 0.4174, 0.9013, 0.6127], ["O", "2i", 0.4228, 0.2849, 0.8536]], "relaxed_in": "r²SCAN+U+rVV10 (U = 2.3 eV on Co)", "starting_structure": "a measured one from the Crystallography Open Database"}, "values": {"sites": {"N1": {"Vzz_1e21_V_per_m2": -5.96, "asymmetry": 0.29, "isotope": "14N", "quadrupole_coupling_size_MHz": 2.95, "highest_NQR_line_MHz": 2.43}, "N2": {"Vzz_1e21_V_per_m2": -6.25, "asymmetry": 0.21, "isotope": "14N", "quadrupole_coupling_size_MHz": 3.09, "highest_NQR_line_MHz": 2.48}, "H1": {"Vzz_1e21_V_per_m2": 3.36, "asymmetry": 0.12, "isotope": "2H", "quadrupole_coupling_size_MHz": 0.232, "highest_NQR_line_MHz": 0.181}, "H2": {"Vzz_1e21_V_per_m2": 3.16, "asymmetry": 0.12, "isotope": "2H", "quadrupole_coupling_size_MHz": 0.219, "highest_NQR_line_MHz": 0.171}, "H3": {"Vzz_1e21_V_per_m2": 2.8, "asymmetry": 0.14, "isotope": "2H", "quadrupole_coupling_size_MHz": 0.194, "highest_NQR_line_MHz": 0.152}, "H4": {"Vzz_1e21_V_per_m2": 2.76, "asymmetry": 0.04, "isotope": "2H", "quadrupole_coupling_size_MHz": 0.19, "highest_NQR_line_MHz": 0.145}, "H5": {"Vzz_1e21_V_per_m2": 2.92, "asymmetry": 0.15, "isotope": "2H", "quadrupole_coupling_size_MHz": 0.202, "highest_NQR_line_MHz": 0.159}, "H6": {"Vzz_1e21_V_per_m2": 3.59, "asymmetry": 0.14, "isotope": "2H", "quadrupole_coupling_size_MHz": 0.248, "highest_NQR_line_MHz": 0.194}, "H7": {"Vzz_1e21_V_per_m2": 3.95, "asymmetry": 0.11, "isotope": "2H", "quadrupole_coupling_size_MHz": 0.273, "highest_NQR_line_MHz": 0.213}, "H8": {"Vzz_1e21_V_per_m2": 3.68, "asymmetry": 0.12, "isotope": "2H", "quadrupole_coupling_size_MHz": 0.254, "highest_NQR_line_MHz": 0.198}, "H9": {"Vzz_1e21_V_per_m2": 3.47, "asymmetry": 0.11, "isotope": "2H", "quadrupole_coupling_size_MHz": 0.24, "highest_NQR_line_MHz": 0.187}, "Co1": {"Vzz_1e21_V_per_m2": -14.9, "asymmetry": 0.26, "Vzz_axis": "at 86° to its shortest bond (to O)", "isotope": "59Co", "quadrupole_coupling_size_MHz": 151, "highest_NQR_line_MHz": 32.2}, "Co2": {"Vzz_1e21_V_per_m2": -9.91, "asymmetry": 0.55, "Vzz_axis": "at 56° to its shortest bond (to O)", "isotope": "59Co", "quadrupole_coupling_size_MHz": 101, "highest_NQR_line_MHz": 20.9}, "C1": {"Vzz_1e21_V_per_m2": 2.36, "asymmetry": 0.19}, "C2": {"Vzz_1e21_V_per_m2": 3.22, "asymmetry": 0.59}, "C3": {"Vzz_1e21_V_per_m2": 3.46, "asymmetry": 0.53}, "C4": {"Vzz_1e21_V_per_m2": 3.62, "asymmetry": 0.35}, "C5": {"Vzz_1e21_V_per_m2": 3.57, "asymmetry": 0.19}, "C6": {"Vzz_1e21_V_per_m2": 2.58, "asymmetry": 0.32}, "O1": {"Vzz_1e21_V_per_m2": -13.9, "asymmetry": 0.81, "isotope": "17O", "quadrupole_coupling_size_MHz": 8.61, "highest_NQR_line_MHz": 2.35}, "O2": {"Vzz_1e21_V_per_m2": 9.76, "asymmetry": 0.95, "isotope": "17O", "quadrupole_coupling_size_MHz": 6.04, "highest_NQR_line_MHz": 1.61}, "O3": {"Vzz_1e21_V_per_m2": -11.8, "asymmetry": 0.77, "isotope": "17O", "quadrupole_coupling_size_MHz": 7.33, "highest_NQR_line_MHz": 2.01}, "O4": {"Vzz_1e21_V_per_m2": -12.0, "asymmetry": 0.56, "isotope": "17O", "quadrupole_coupling_size_MHz": 7.45, "highest_NQR_line_MHz": 2.12}, "O5": {"Vzz_1e21_V_per_m2": -11.6, "asymmetry": 0.76, "isotope": "17O", "quadrupole_coupling_size_MHz": 7.15, "highest_NQR_line_MHz": 1.97}, "O6": {"Vzz_1e21_V_per_m2": -12.9, "asymmetry": 0.45, "isotope": "17O", "quadrupole_coupling_size_MHz": 7.97, "highest_NQR_line_MHz": 2.3}, "O7": {"Vzz_1e21_V_per_m2": -14.2, "asymmetry": 0.37, "isotope": "17O", "quadrupole_coupling_size_MHz": 8.82, "highest_NQR_line_MHz": 2.58}, "O8": {"Vzz_1e21_V_per_m2": -14.8, "asymmetry": 0.72, "isotope": "17O", "quadrupole_coupling_size_MHz": 9.17, "highest_NQR_line_MHz": 2.54}, "O9": {"Vzz_1e21_V_per_m2": -13.9, "asymmetry": 0.72, "isotope": "17O", "quadrupole_coupling_size_MHz": 8.62, "highest_NQR_line_MHz": 2.39}}}, "ground_state": {"method": "r²SCAN+U+rVV10", "program": "dft", "energy_above_hull_meV_per_atom": 107, "magnetic_order": "ferrimagnetic", "kind_of_order_is_decided_in_this_method": false}, "notes_on_the_results": {"notes": ["By Löwdin's projections, Co1's d orbitals hold 7.21 electrons, and dxy + dx²−y² − (dxz + dyz)/2 − dz² is −0.39, with z along the axis of Vzz; Co2's d orbitals hold 7.21 electrons, and dxy + dx²−y² − (dxz + dyz)/2 − dz² is −0.34, with z along the axis of Vzz. These counts move charge from anions to cations, so they compare only between sites with like neighbours, and to about 0.03 electron. A positive imbalance makes Vzz more positive, but uneven p orbitals, which aren't counted, often outweigh it.", "Where the asymmetry is near 1, Vzz's sign and axis say little.", "The remaining notes are on the crystal's structure and ground state.", "The magnetic order is undecided, since the lowest states are too close to rank with confidence.", "The electrons with a U may settle in several states, and this is the lowest that a search found in this cell."]}, "run_times": {"this_property": ["r²SCAN+U+rVV10 single point with electric field gradients (55 atoms, 96 k-points, spin-polarised): 4.2 min on 16 vCPUs (Intel Xeon).", "r²SCAN+U+rVV10 single point (55 atoms, 96 k-points, spin-polarised): 5.6 min on 16 vCPUs (Intel Xeon).", "Together these used 2.6 vCPU-hours."]}}